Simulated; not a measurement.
{"step": "H in the O vacancy + H on a nearby anion → the vacancy + H₂, in a cell of charge +2", "site": "a vacancy of O", "place": "0.4 Å into the amorphous Al₂O₃ from interface 2, amorphous In₃GaZn₂O₈ over amorphous Al₂O₃", "stack": "amorphous Al₂O₃ on amorphous In₃GaZn₂O₈", "series": ["the reactions of one O vacancy (at O214, a vacancy of O) in a stack of amorphous Al₂O₃ on amorphous In₃GaZn₂O₈, by the reagent", "the step H in the O vacancy + H on a nearby anion → the vacancy + H₂, in a cell of charge +2, at the O vacancy of amorphous Al₂O₃ in a stack of amorphous Al₂O₃ on amorphous In₃GaZn₂O₈, by its depth at interface 2, amorphous In₃GaZn₂O₈ over amorphous Al₂O₃", "H in the O vacancy + H on a nearby anion → the vacancy + H₂, in a cell of charge +2, at the vacancy that O214 leaves in a stack of amorphous Al₂O₃ on amorphous InGa₃Zn₂O₈, and in stacks made from the same glass, by the channel's share of In among In and Ga"], "model": "The clean cell has 270 atoms and is 11.0 × 11.0 Å in the plane. It repeats 15 Å of amorphous In₃GaZn₂O₈ and 12 Å of amorphous Al₂O₃, with no vacuum. The periodic stack has 15 Å of amorphous In₃GaZn₂O₈ and 12 Å of amorphous Al₂O₃, with two abrupt interfaces and no hydrogen. Both glasses were melted and quenched together, with walls to keep their cations from mixing, on the learned potential NEP89, and then annealed on the learned potential PET-MAD, while a restraint kept the layers from polarising along the normal. This one was chosen from 8 that r²SCAN relaxed, by their energies, gaps, built-in fields and odd coordinations. It was quenched as InGaZnO₄, and In then replaced half of the Ga, evenly in depth and on the sites with more neighbours. r²SCAN aged it by keeping whichever of 882 local disturbances lowered it, and relaxed its atoms and its period at a fixed area. The glass rearranged on that replacement, with atoms moving by up to 2.1 Å, so a site may have other neighbours than in the InGaZnO₄ stack. It is one model of many possible local structures.", "method": "Plane-wave PAW DFT in our DFT code, with waves that fade out about a cutoff of 510 eV and end at 561, the one k-point (¼, ¼, ¼) and 0.01 eV of Gaussian smearing. A model of springs sketched routes for this step, with its possible partners and the sides from which they meet. A learned potential followed those, and proposed 4 routes. The meta-GGA r²SCAN took a single point at each one's top, and relaxed the ends of the lowest 2, with all atoms free in a fixed lattice. It ran a climbing-image nudged elastic band of five inner images on 1 of them. The screened hybrid HSE06 then relaxed that route's ends and band again. The values in the double range-separated hybrid HISS are single points on HSE06's structures. A charge's periodic images are removed by this study's own solution of Komsa and Pasquarello's model for layered dielectrics. A band edge is the bulk's in the same functional, lined up by the potential in its layer. Every functional's start, top and end were solved with a search for lower electronic states. This is one step at one site of one model, and another mechanism can be lower. The energies have no vibrations, tunnelling or temperature.", "known_errors": "Against 10 measured activation energies of H₂'s reaction with dangling bonds and of the H's loss, with zero-point terms, HSE06 was 0.35 eV off on average (16% of their size). That missed our marks, but beat predicting no change between like cases. The others' mean misses were: HISS 0.36 eV (17%), r²SCAN 0.39 eV (18%). At the Si and Ge of a channel, its barriers counted from H₂ in the gas were on average 0.33 eV too low (21%), and its energies to free an H atom 0.48 eV too high (18%). Some of the measured barriers count from H₂ dissolved in the oxide, which could move that first error by 0.1 eV (6%) either way. Those are all in Si, SiGe, SiC or SiO₂, and no other material's, passivant's or step's energy was checked. In 162 cases drawn at random, a wider search from another seed found a top over 0.1 eV lower in r²SCAN for 11, by up to 1.05 eV (65% of its barrier). In 124 cases, VASP's r²SCAN barrier on the same structures differed by 0.01 eV on average (0.9%).", "conventions": "The reaction energy is the end's less the start's. Each is this route's own local minimum, with the reactants or the products side by side, and their lowest form can lie well under it. Atoms keep their numbers in the clean stack, but for added ones and the site's own H, which follow those, and z runs across the layers. Each near atom is given in one periodic image, so a bond may cross the cell's edge. An IAO charge is an atom's charge in our DFT code's intrinsic atomic orbitals. This thin cell's gap is wider than the bulk's, so it can hold a carrier on atoms that it would leave in a thick layer.", "bonds_in_HSE06": {"broken": ["O94–H272", "Al170–O222", "Al177–H271"], "formed": ["H271–H272"]}, "barrier_eV": {"HSE06": 0.82, "HISS": 0.84, "r²SCAN": 0.78}, "reverse_barrier_eV": {"HSE06": 0.31, "HISS": 0.39, "r²SCAN": 0.29}, "reaction_energy_eV": {"HSE06": 0.51, "HISS": 0.45, "r²SCAN": 0.49}, "agreement_of_the_functionals": {"spread_of_the_barrier": "0.06 eV, or 7% of HSE06's barrier", "all_give_the_reaction_energy_one_sign": true}, "paths": {"HSE06": {"distance_along_it_angstrom": [0.0, 0.1, 1.03, 1.52, 1.96, 2.41, 2.87], "uncorrected_energy_eV": [0.0, 0.0, 0.29, 0.83, 0.69, 0.56, 0.52], "lengths_angstrom": {"In28–H271": [3.64, 3.6, 3.32, 3.27, 3.13, 3.09, 3.22], "O94–H272": [0.97, 0.97, 1.0, 1.43, 1.87, 2.24, 2.61], "Al148–H271": [2.0, 2.06, 2.56, 2.61, 2.76, 2.81, 2.74], "Al170–O222": [2.16, 2.17, 2.51, 2.56, 2.57, 2.56, 2.52], "Al177–H271": [1.65, 1.65, 1.64, 1.82, 1.98, 2.05, 2.03], "H271–H272": [1.96, 1.96, 1.4, 0.89, 0.78, 0.76, 0.76]}}, "r²SCAN": {"distance_along_it_angstrom": [0.0, 0.55, 1.0, 1.51, 2.0, 2.5, 2.89], "uncorrected_energy_eV": [0.0, 0.09, 0.29, 0.78, 0.64, 0.52, 0.49], "lengths_angstrom": {"In28–H271": [3.62, 3.41, 3.31, 3.25, 3.09, 3.09, 3.21], "O94–H272": [0.97, 0.98, 1.01, 1.45, 1.93, 2.34, 2.66], "Al148–H271": [1.99, 2.31, 2.53, 2.6, 2.76, 2.8, 2.72], "Al170–O222": [2.11, 2.28, 2.43, 2.49, 2.5, 2.48, 2.43], "Al177–H271": [1.65, 1.64, 1.64, 1.83, 2.0, 2.05, 2.04], "H271–H272": [2.0, 1.71, 1.41, 0.89, 0.77, 0.76, 0.76]}}}, "hydrogen's_vibrations_in_r²SCAN": {"moving_atoms_with_all_others_held": ["H271", "H272"], "harmonic_modes_per_cm": {"start": [773, 828, 896, 944, 1713, 3556], "top": ["330i", 572, 898, 1232, 1329, 2285], "end": [314, 396, 486, 631, 902, 4117]}, "zero_point_energy_to_add_eV": {"barrier": {"H": -0.148, "D": -0.105}, "reverse_barrier": {"H": -0.033, "D": -0.023}, "reaction_energy": {"H": -0.116, "D": -0.082}}}, "rates": {"about": "Estimates as (kT/h) exp(−barrier/kT), with any zero-point term above, and with no entropy or tunnelling. They are for atoms that already lie as at that end, so the supply of a reactant isn't in them. A barrier under 0.15 eV has none, nor has a path with no top between its ends, or an end that is held or that lies over a dip. The isotope ratio is from the harmonic partition functions of the modes above. An error of 0.1 eV is a factor of 18 at 125 °C, and of 6 at 400 °C.", "forward at 125 °C": {"log10_per_second": {"HSE06": 4.4, "HISS": 4.2, "r²SCAN": 4.9}, "spread_in_decades": 0.7, "rate_over_that_with_D_for_every_moving_H": 3.7}, "forward at 400 °C": {"log10_per_second": {"HSE06": 8.1, "HISS": 8.0, "r²SCAN": 8.4}, "spread_in_decades": 0.4, "rate_over_that_with_D_for_every_moving_H": 2.3}, "reverse at 125 °C": {"log10_per_second": {"HSE06": 9.4, "HISS": 8.4, "r²SCAN": 9.7}, "spread_in_decades": 1.3, "rate_over_that_with_D_for_every_moving_H": 2.1}, "reverse at 400 °C": {"log10_per_second": {"HSE06": 11.1, "HISS": 10.5, "r²SCAN": 11.2}, "spread_in_decades": 0.7, "rate_over_that_with_D_for_every_moving_H": 1.9}}, "electrons_in_HSE06": {"gap of amorphous In₃GaZn₂O₈, eV": 2.26, "start": {"iao_charges": {"H271": -0.27, "H272": 0.4, "Al177": 1.24, "Al148": 1.28, "In28": 1.23, "O94": -0.82}}, "top": {"iao_charges": {"H271": -0.17, "H272": 0.24, "Al177": 1.32, "Al148": 1.31, "In28": 1.23, "O94": -0.94}}, "end": {"iao_charges": {"H271": 0.05, "H272": 0.09, "Al177": 1.37, "Al148": 1.29, "In28": 1.22, "O94": -1.02}}}, "ends_in_HSE06": {"start": [{"atom": "H271", "bonds_angstrom": {"Al177": 1.653}}, {"atom": "H272", "bonds_angstrom": {"O94": 0.968}}, {"atom": "Al177", "bonds_angstrom": {"H271": 1.653, "O222": 1.718, "O194": 1.775, "O267": 1.795}, "bond_angles_degrees": [96.6, 100.1, 104.0, 113.7, 114.8, 128.0]}, {"atom": "Al148", "bonds_angstrom": {"O197": 1.77, "O209": 1.79, "O80": 1.81, "O94": 1.995}, "bond_angles_degrees": [89.0, 91.1, 93.1, 98.6, 124.8, 167.1]}, {"atom": "In28", "bonds_angstrom": {"O76": 2.012, "O114": 2.035, "O77": 2.094, "O231": 2.132}, "bond_angles_degrees": [90.3, 91.3, 101.8, 118.3, 119.7, 120.2]}, {"atom": "O94", "bonds_angstrom": {"H272": 0.968, "Al155": 1.979, "Al148": 1.995, "Zn49": 2.217}, "bond_angles_degrees": [87.4, 100.5, 101.9, 106.0, 124.2, 131.7]}], "end": [{"atom": "H271", "bonds_angstrom": {"H272": 0.762}}, {"atom": "H272", "bonds_angstrom": {"H271": 0.762}}, {"atom": "Al177", "bonds_angstrom": {"O222": 1.663, "O267": 1.728, "O194": 1.731}, "bond_angles_degrees": [102.6, 119.4, 134.8]}, {"atom": "Al148", "bonds_angstrom": {"O209": 1.754, "O197": 1.771, "O94": 1.779, "O80": 1.811}, "bond_angles_degrees": [91.5, 96.2, 98.2, 104.2, 129.6, 143.8]}, {"atom": "In28", "bonds_angstrom": {"O76": 2.005, "O114": 2.042, "O77": 2.093, "O231": 2.119}, "bond_angles_degrees": [89.7, 92.5, 102.0, 115.9, 120.5, 121.6]}, {"atom": "O94", "bonds_angstrom": {"Al148": 1.779, "Al155": 1.814, "Zn49": 1.997}, "bond_angles_degrees": [93.5, 126.1, 131.2]}]}, "near_atoms_in_HSE06_angstrom": {"start": {"H272": [0.19, 0.79, 0.31], "H271": [-0.12, -1.06, -0.23], "O94": [1.13, 1.01, 0.21], "Al148": [1.84, -0.73, -0.48], "Al177": [-0.96, -1.67, -1.52], "O197": [1.46, -0.33, -2.16], "O99": [-0.5, 2.19, -1.47], "O80": [1.91, -1.4, 1.2], "Al152": [0.18, 0.88, -2.6], "Zn49": [1.94, 0.44, 2.19], "Al155": [1.19, 2.71, -0.8], "O267": [-1.29, -0.23, -2.54], "O114": [-2.94, 0.22, 0.59], "O76": [-0.98, -1.77, 2.7], "O222": [0.01, -3.04, -1.9], "O194": [-2.66, -2.07, -1.18], "In28": [-2.53, -0.51, 2.44], "O77": [-1.69, 1.33, 3.0], "In26": [0.9, -3.2, 1.67], "O124": [1.71, 2.33, -2.58], "O209": [3.57, -1.11, -0.68], "Al181": [-3.81, -1.03, -0.28], "O120": [2.99, 2.7, -0.47], "O88": [1.46, 2.6, 2.72], "Zn46": [-3.48, 2.07, 1.02], "O93": [-0.94, -4.01, 1.19], "In32": [4.2, -1.72, 1.26], "Al162": [0.86, -3.32, -3.44], "O135": [-4.68, -2.0, 0.87], "Al170": [0.69, -4.93, -1.11], "O231": [-3.98, -0.36, 4.0], "In22": [-3.1, 1.66, 4.57]}, "top, those over 0.1 Å from the start": {"H272": [0.0, 0.0, 0.0], "H271": [-0.54, -0.7, -0.1], "O94": [1.14, 0.86, 0.18], "Al148": [2.04, -0.6, -0.51], "Al177": [-1.05, -1.6, -1.61], "O80": [1.94, -1.49, 1.06], "Zn49": [1.85, 0.46, 2.08], "Al155": [1.17, 2.52, -0.7], "O222": [0.02, -2.87, -1.85], "O209": [3.72, -1.0, -0.68], "Al170": [0.76, -5.19, -1.06]}, "end, those over 0.1 Å from the start": {"H272": [-0.76, -0.56, -0.1], "H271": [-0.54, -1.26, 0.11], "O94": [1.33, 0.97, 0.18], "Al148": [2.04, -0.52, -0.48], "Al177": [-1.11, -1.7, -1.79], "O80": [1.91, -1.49, 1.05], "Zn49": [1.85, 0.53, 2.06], "Al155": [1.21, 2.57, -0.68], "O222": [0.02, -2.92, -1.89], "In26": [1.0, -3.29, 1.62], "O209": [3.72, -0.97, -0.68], "O120": [3.05, 2.9, -0.43], "Al170": [0.75, -5.18, -1.07]}}, "run_times": ["r²SCAN relaxation in our DFT code (270 atoms): 64 s on 16 vCPUs (AMD EPYC).", "r²SCAN single point with a search for lower states in our DFT code, 4 runs (270 to 271 atoms): 129 to 359 s each on 16 vCPUs (AMD EPYC, Intel Xeon).", "sketches of the reaction's routes from a model of springs: 4 s on 2 vCPUs (AMD EPYC).", "searches for saddles and their ends with a learned potential, and not DFT (271 atoms): 92 s on one shared H100.", "r²SCAN single point in our DFT code, 4 runs (271 atoms): 65 to 91 s each on 16 vCPUs (AMD EPYC, Intel Xeon).", "r²SCAN relaxation of a reaction's end in our DFT code, 4 runs (271 atoms): 105 to 213 s each on 16 vCPUs (AMD EPYC, Intel Xeon).", "r²SCAN elastic band in our DFT code (271 atoms): 1,482 s on 16 vCPUs (Intel Xeon).", "HSE06 relaxation in our DFT code (270 atoms): 32 s on one H200.", "HSE06 single point with a search for lower states in our DFT code (270 atoms): 598 s on 32 vCPUs (AMD EPYC).", "HSE06 relaxation of a reaction's end in our DFT code, 2 runs (271 atoms): 16 to 19 s each on one H200.", "HSE06 elastic band in our DFT code (271 atoms): 103 s on one H200.", "HSE06 single point with a search for lower states in our DFT code, 3 runs (271 atoms): 37 to 55 s each on one H200.", "HISS single point with a search for lower states in our DFT code, 3 runs (271 atoms): 54 to 95 s each on one H200.", "HISS single point with a search for lower states in our DFT code (270 atoms): 909 s on 32 vCPUs (Intel Xeon).", "r²SCAN displacements of hydrogen in our DFT code, 3 runs (271 atoms): 280 to 838 s each on 16 vCPUs (AMD EPYC, Intel Xeon)."]}